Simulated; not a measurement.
{"formula": "K8CmO6", "space_group": "R-3", "property": "band gap", "method": {"name": "HSE06, without phonons or spin–orbit coupling", "program": "dft", "known_error": "We have no test on such magnets, and in our tests on four magnetic dioxides of actinides HSE06 missed the measured gap by 0.3 eV on average."}, "notes": ["HSE06 with spin–orbit coupling isn't set up here for magnets.", "Coordinates of k are in the reciprocal axes of the conventional cell.", "The remaining notes are on the crystal's structure and ground state.", "Nearly all the compounds of Cm from which the hull is built are copies of like elements' compounds, so a missing competing phase is likelier than usual.", "A partly filled 5f shell has several states in r²SCAN, and a calculation can end in one that is up to 0.1 eV per atom above the lowest, with another gap and another ranking of the magnetic orders.", "The ground state's moments on curium are the spins alone, without the orbital moments that spin–orbit coupling brings. The real moments on curium, and their order, may be quite different, or they may vanish.", "r²SCAN puts the filled 5f levels of curium too high and the empty ones too low, so the real gap may be much wider than r²SCAN's, as it was by 1.5 to 2 eV in our tests of three dioxides.", "The ground state's two gaps alone don't show whether spin–orbit coupling has inverted the bands.", "r²SCAN can choose the wrong magnetic order, or give one to a crystal that really has none."], "caution": "The crystal's structure or ground state is in some doubt; see the notes after the results.", "structure": {"cell": {"a": 7.157, "c": 18.956}, "sites": [["K", "6c", 0, 0, 0.3406], ["K", "18f", 0.0252, 0.3863, 0.8862], ["Cm", "3a", 0, 0, 0], ["O", "18f", 0.0164, 0.2832, 0.0679]], "relaxed_in": "r²SCAN", "starting_structure": "a guess, made by putting other elements into another crystal's structure, with its cell estimated from like compounds, by learned potentials and a fit to DFT's volumes"}, "values": {"band_gap_eV": 0.91, "gap_type": "direct", "valence_top_at": "zone-boundary point k = (0, 0, 1.5)", "conduction_bottom_at": "zone-boundary point k = (0, 0, 1.5)", "least_direct_gap_eV": 0.91, "band_gap_with_spin_orbit_eV": null}, "ground_state": {"method": "r²SCAN", "program": "dft", "energy_above_hull_meV_per_atom": 71, "band_gap_eV": 0.05, "band_gap_with_spin_orbit_eV": 0.07, "magnetic_order": "ferromagnetic", "kind_of_order_is_decided_in_this_method": false}, "notes_on_the_results": {"notes": ["Both edges belong to the majority spin.", "The remaining notes are on the crystal's structure and ground state.", "The magnetic order is undecided, since the lowest states are too close to rank with confidence. The spins lie 7.2 Å or more apart and hardly couple, so they would be paramagnetic at all but the lowest temperatures."]}, "run_times": {"this_property": ["HSE06 single point with band energies, 3 runs (15 atoms, 3×3×3 k-mesh, bands at 3 k-points, spin-polarised): 69 s to 5.7 min each on 16 vCPUs, summing to 8.8 min.", "PBEsol+U single point, 2 runs (15 atoms, 2×2×2 k-mesh, spin-polarised): 10 to 17 s each on 4 vCPUs (Intel Xeon).", "PBEsol+U search for the lowest filling of the orbitals (15 atoms, 2×2×2 k-mesh, spin-polarised, light settings): 11 s on 4 vCPUs (Intel Xeon).", "Together these used 2.4 vCPU-hours."]}}